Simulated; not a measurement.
{"material": "amorphous As₂₅Te₄₉Se₂₆", "nominal_atomic_percent": {"As": 25.0, "Se": 26.0, "Te": 49.0}, "how_its_cells_were_made": "A learned potential (a NEP) cooled 6 melts of about 100 atoms (starting temperature 1200 K) at 0.7 K/ps, under 0.3 GPa, and another, PET-MAD, annealed them. VASP, in r²SCAN+rVV10 without spin, then relaxed each glass's atoms and volume at 0 K. The melts were cooled under a load, which was chosen to bring six trial glasses near their measured densities. So fast a quench leaves more disorder than a real glass has, and the composition may really crystallise or unmix.", "cell": "Number 1 of 6. One cell's values scatter about the glass's.", "atoms_in_the_cell": {"As": 24, "Se": 25, "Te": 47}, "structure": {"method": "A learned potential's quench, last relaxed in r²SCAN+rVV10 by our DFT code.", "cubic_cell_side_angstrom": 14.662, "positions_angstrom": {"As": [[9.65, 14.09, 2.75], [5.27, 12.94, 2.82], [2.94, 11.51, 5.11], [1.21, 14.22, 11.99], [14.62, 12.08, 5.52], [12.4, 3.06, 9.36], [8.65, 12.31, 14.16], [5.19, 3.92, 9.89], [12.04, 1.73, 7.28], [12.35, 14.66, 11.32], [3.52, 3.13, 6.88], [12.76, 6.47, 13.95], [7.43, 2.49, 4.06], [8.04, 10.03, 9.85], [6.69, 10.31, 5.63], [13.54, 11.24, 2.31], [7.67, 13.19, 7.94], [5.47, 0.6, 8.48], [0.53, 5.93, 6.67], [7.38, 6.79, 8.68], [11.19, 3.54, 12.97], [4.07, 3.45, 12.77], [0.1, 8.6, 0.69], [1.97, 10.78, 11.21]], "Se": [[10.93, 1.47, 2.82], [13.97, 1.54, 10.46], [5.92, 7.55, 2.23], [1.79, 13.63, 5.47], [9.44, 14.51, 8.65], [6.89, 2.24, 9.54], [2.74, 12.49, 12.73], [8.87, 14.53, 0.5], [13.47, 6.47, 8.28], [14.38, 1.85, 6.82], [10.99, 11.73, 13.91], [5.14, 1.41, 6.22], [5.33, 13.24, 0.42], [7.84, 0.11, 4.19], [12.93, 4.88, 12.08], [3.37, 11.48, 2.74], [10.81, 7.7, 13.26], [9.35, 7.78, 9.51], [2.43, 8.32, 1.33], [4.95, 4.89, 7.64], [13.86, 12.94, 12.07], [6.72, 4.2, 0.49], [14.62, 7.77, 13.09], [8.22, 7.54, 5.49], [0.25, 10.98, 0.36]], "Te": [[6.21, 6.41, 4.73], [0.37, 1.26, 14.29], [10.2, 2.61, 10.72], [6.79, 5.68, 11.04], [3.35, 8.8, 12.23], [11.13, 10.43, 1.52], [8.58, 13.66, 11.88], [2.25, 7.86, 7.33], [11.15, 3.91, 5.98], [11.17, 8.6, 4.32], [11.55, 5.95, 2.82], [8.92, 11.17, 6.82], [5.99, 1.1, 0.51], [12.69, 9.24, 10.37], [8.5, 3.36, 6.33], [1.68, 13.7, 9.02], [3.43, 11.52, 9.1], [1.0, 4.18, 8.62], [5.45, 10.16, 13.4], [14.21, 6.16, 3.29], [5.87, 9.03, 8.65], [1.62, 4.16, 12.34], [13.63, 13.85, 2.46], [14.33, 11.48, 8.11], [10.97, 11.36, 10.62], [12.27, 1.16, 13.83], [9.1, 6.27, 14.56], [13.93, 2.53, 4.1], [9.14, 3.2, 2.22], [12.21, 8.67, 7.61], [7.67, 8.98, 12.29], [3.1, 4.39, 4.55], [8.17, 8.46, 1.67], [2.67, 5.78, 1.3], [6.51, 12.45, 10.43], [13.3, 3.86, 1.49], [7.36, 11.28, 3.14], [2.33, 5.99, 10.36], [3.33, 1.28, 9.87], [5.18, 12.48, 6.11], [13.85, 8.67, 4.82], [11.84, 13.03, 8.39], [1.91, 2.11, 3.57], [3.4, 2.21, 0.31], [3.81, 8.12, 5.06], [4.93, 5.67, 14.13], [12.43, 13.41, 4.96]]}}, "density": {"method": "The volume that VASP's r²SCAN+rVV10 gave after the learned potential's quench.", "known_error": "It was about 4% under the measured density in 32 chalcogenide glasses and films.", "g_per_cm3": 5.15}, "thermal_conductivity": {"method": "Calculated by the harmonic theory of Allen and Feldman, in r²SCAN+rVV10 without spin, by our plane-wave PAW DFT code. That relaxed the cell's atoms again at its volume, to 0.003 eV/Å, and found its force constants by perturbation theory, at 300 eV and Γ. They were interpolated to 4×4×4 wavevectors. The long-ranged forces of the Born charges are left out in this cell, where the filled and empty levels at that k-point, which may be a defect's, lie within 0.5 eV, and the levels there are smeared by 0.05 eV. A mode's diffusivity sums its couplings to the others by the heat flux, and we gave that sum's delta function a Gaussian's standard deviation of 0.3 meV, which is four spacings of the lower half of the modes. The modes have Bose–Einstein statistics, and the structure is frozen at every temperature. Anharmonicity, the long free paths of sound waves, any electrons' heat and a film's interfaces are left out.", "known_error": "It usually reads low, and it failed its check on changes. For about 35 chalcogenide glasses and films at room temperature, it gave a median of about 0.75 of the measured value, and 0.6 to 1.15 for eight in ten. Most bulk selenides read about 0.7, as did Ge₂Sb₂Te₅, the best-measured film, while one laboratory's films and two Te-rich glasses mostly read high. It followed the changes among bulk Ge–Ga–Se glasses, but among like tellurides it did worse than assuming none. Other temperatures are unchecked, and many such glasses soften or crystallise below 600 K.", "cautions": ["Some of these results are doubtful; see the notes after them."], "at_300_k_w_per_m_k": 0.138, "along_x_y_and_z_at_300_k_w_per_m_k": [0.14, 0.135, 0.138], "by_temperature_w_per_m_k": {"100 K": 0.13, "150 K": 0.135, "200 K": 0.136, "250 K": 0.137, "300 K": 0.138, "400 K": 0.138, "500 K": 0.138, "600 K": 0.138}, "notes_on_the_results": {"cautions": ["In this cell, some interpolated modes away from Γ are imaginary, and are left out."]}}, "run_times": ["r²SCAN+rVV10 relaxation, perturbation theory and Allen–Feldman sums in our DFT code (96 atoms): 983 s on 16 vCPUs (AMD EPYC)."]}